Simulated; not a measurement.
{"formula": "C7H9Cl3GaN", "space_group": "P-1", "property": "relaxed structure and formation energy", "method": {"name": "r²SCAN+rVV10", "program": "dft", "known_error": "On molecular and organic crystals with hydrogen in our tests, none with a Hubbard U, it put 14 formation energies 0.1 eV per atom below their measured enthalpies, and made volumes 5% too small, on average. Its competing phases and elements may have used any of our builds. Put on one zero, their energies agreed within 0.13 meV per atom in nine of ten, but about one magnetic run in fifty ended in another state."}, "notes": ["The hull is built from a list of measured and predicted phases of these elements, in the same method. Most of those were relaxed by a learned potential and then loosely by DFT, which in a few left the potential's cell as it was.", "The formation energy leaves out zero-point energy, which matters with so much hydrogen.", "The cohesive energy is relative to free atoms, and not to free molecules.", "An organic compound can lie far above the hull and still keep, since its bonds change only over high barriers.", "The groups are judged by their atoms' distances, and leave out bonds to metals.", "A label such as H1 counts that element's sites, in the structure's order.", "The formation energy is relative to N₂ molecules, H₂ molecules, α-Ga, graphite and Cl₂ molecules.", "Our list of phases has no other structure of this formula, so none was compared.", "In a crystal of molecules, the gap in r²SCAN+rVV10 was typically 35 to 45% narrower than by G₀W₀ in our tests."], "values": {"formation_energy_eV_per_atom": -0.376, "energy_above_hull_meV_per_atom": 104, "cohesive_energy_eV_per_atom": 4.51, "band_gap_eV": 3.97, "gap_is_direct": true, "least_direct_gap_eV": 3.97, "density_g_per_cm3": 1.81, "volume_Å3_per_atom": 12.39, "magnetic_order": "none", "covalent_groups_of_non_metals_per_formula_unit": {"C7H9N": 1}, "dimensions_of_bonding": 0, "is_polar": false, "nearest_neighbours_Å": {"H–C": 1.08, "N–C": 1.34, "C–C": 1.39, "N–Ga": 1.96, "Ga–Cl": 2.16}, "neighbours": {"N": "2 C at 1.34 Å (121° apart) and 1 Ga at 1.96 Å", "H1, H2, H3, H4, H5, H6, H7, H8 and H9": "1 C at 1.08 to 1.09 Å", "Ga": "1 N at 1.96 Å and 3 Cl (1 at 2.16 and 2 at 2.17 Å) [GaNCl₃ tetrahedron, angles 106 to 112°]", "C1 and C6": "1 H at 1.08 Å, 1 N at 1.34 Å and 1 C at 1.39 Å (N–C–C 122°)", "C2 and C5": "3 C at 1.39 to 1.49 Å", "C3": "1 H at 1.09 Å and 2 C at 1.39 and 1.40 Å (C–C–C 121°)", "C4 and C7": "3 H at 1.09 Å and 1 C at 1.49 Å", "Cl1, Cl2 and Cl3": "1 Ga at 2.16 to 2.17 Å"}, "lowest_mixture_of_other_formulas": [{"formula": "Ga(NH3)Cl3", "space_group": "Pbca", "share_of_atoms": 0.381, "formation_energy_eV_per_atom": -1.016, "structure_is_by_analogy": true}, {"formula": "CH4", "space_group": "I-43m", "share_of_atoms": 0.357, "formation_energy_eV_per_atom": -0.258, "structure_is_from": "the Materials Project"}, {"formula": "C", "share_of_atoms": 0.262}], "energy_above_that_mixture_meV_per_atom": 104}, "measured": ["The calculation began from the structure of COD 7013238 (Nogai et al., Dalton Transactions, 2003, doi:10.1039/b305792e).", "Measured: volume 13.16 Å³/atom (143 K, diffraction)."], "structure": {"cell": {"a": 6.82, "b": 9.08, "c": 9.377, "alpha": 89.23, "beta": 71.87, "gamma": 71.37}, "sites": [["N", "2i", 0.1293, 0.122, 0.2417], ["H", "2i", 0.0608, 0.5534, 0.3028], ["H", "2i", 0.1018, 0.8121, 0.8681], ["H", "2i", 0.1531, 0.3984, 0.8876], ["H", "2i", 0.2513, 0.5468, 0.9282], ["H", "2i", 0.3613, 0.4417, 0.7491], ["H", "2i", 0.3234, 0.4841, 0.4392], ["H", "2i", 0.3495, 0.3056, 0.5242], ["H", "2i", 0.3554, 0.0714, 0.3548], ["H", "2i", 0.4609, 0.6897, 0.6503], ["Ga", "2i", 0.153, 0.9013, 0.2221], ["C", "2i", 0.012, 0.7699, 0.8105], ["C", "2i", 0.0441, 0.612, 0.7897], ["C", "2i", 0.0803, 0.4308, 0.2853], ["C", "2i", 0.2099, 0.4941, 0.8427], ["C", "2i", 0.228, 0.3193, 0.3381], ["C", "2i", 0.2463, 0.1641, 0.3144], ["C", "2i", 0.3664, 0.3584, 0.4176], ["Cl", "2i", 0.1647, 0.1028, 0.7744], ["Cl", "2i", 0.2402, 0.8024, 0.4145], ["Cl", "2i", 0.4083, 0.7882, 0.0147]], "relaxed_in": "r²SCAN+rVV10", "before_relaxation": {"source": "a measured one from the Crystallography Open Database", "space_group": "P-1", "cell": {"a": 7.197, "b": 9.193, "c": 9.485, "alpha": 87.33, "beta": 71.94, "gamma": 68.33}, "sites": [["N", "2i", 0.1309, 0.1015, 0.2424], ["H", "2i", 0.069, 0.51, 0.303], ["H", "2i", 0.095, 0.813, 0.85], ["H", "2i", 0.154, 0.42, 0.874], ["H", "2i", 0.241, 0.535, 0.905], ["H", "2i", 0.32, 0.459, 0.757], ["H", "2i", 0.342, 0.423, 0.429], ["H", "2i", 0.344, 0.282, 0.507], ["H", "2i", 0.352, 0.049, 0.337], ["H", "2i", 0.495, 0.719, 0.646], ["Ga", "2i", 0.1562, 0.8827, 0.2197], ["C", "2i", 0.0115, 0.7816, 0.804], ["C", "2i", 0.0395, 0.6258, 0.7844], ["C", "2i", 0.0878, 0.4073, 0.2841], ["C", "2i", 0.2048, 0.4989, 0.8335], ["C", "2i", 0.2364, 0.288, 0.3317], ["C", "2i", 0.2517, 0.135, 0.3088], ["C", "2i", 0.3762, 0.3179, 0.4065], ["Cl", "2i", 0.1474, 0.1081, 0.7822], ["Cl", "2i", 0.2365, 0.7724, 0.4101], ["Cl", "2i", 0.402, 0.7747, 0.0153]]}}, "notes_on_the_results": {"notes": ["DFT reaches this structure both by itself and after a learned potential has taken the relaxation's first steps. No distortion of lower symmetry was looked for, except any that an order of spins or orbitals brings, so the crystal may be unstable against one.", "Its volume ends 6% smaller than in the measured structure from which it began. The calculation leaves out thermal and zero-point expansion.", "The strongest bonds, judged by their lengths, form separate GaC₇NH₉Cl₃ groups, and the shortest contact between those is H–H at 2.49 Å. Between atoms other than H it is N–Cl at 3.33 Å.", "No moments survive from a start with parallel spins.", "The band gap is direct, at the zone-boundary point k = (0, 0.5, −0.5). Here k is in the reciprocal axes of the conventional cell."]}, "run_times": {"relaxation_and_ground_state": ["The learned potential PET-MAD, first guess at the structure, which DFT may not use (42 atoms): 28 s on 4 vCPUs (AMD EPYC).", "r²SCAN+rVV10 single point, 2 runs (42 atoms, 18 k-points, spin-polarised): 12 to 13 s each on 16 vCPUs (AMD EPYC).", "r²SCAN+rVV10 relaxation, 5 runs (42 atoms): from 9 s (18 k-points, 2 steps) to 28 s (18 k-points, 14 steps) on 16 vCPUs (AMD EPYC), summing to 92 s.", "r²SCAN+rVV10 single point with band energies, 3 runs (42 atoms, 18 k-points): from 8 s (bands at 15 k-points) to 18 s (bands at 94 k-points) on 16 vCPUs (AMD EPYC), summing to 39 s.", "Together these used 43 vCPU-minutes."]}}